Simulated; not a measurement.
{"formula": "Ba2InHfO6", "space_group": "Fm-3m", "property": "band gap", "method": {"name": "HSE06, without phonons or spin–orbit coupling", "program": "dft", "known_error": "In our tests HSE06 and r²SCAN disagreed on which magnets are half-metals, as on Co₂MnSi and Co₂FeSi, and we have no test of one spin's gap against measurement."}, "notes": ["HSE06 exaggerates a metal's splitting of the spins, and can make a half-metal of one that really has no such gap, or no moments.", "The calculation keeps the crystal's symmetry, so it could miss a gap that needs orbitals or charges to order, or atoms to pair.", "The remaining notes are on the crystal's structure and ground state.", "r²SCAN can give a metal moments that are too large, or that the real one lacks, and can choose the wrong order."], "caution": "The crystal's structure or ground state is in some doubt; see the notes after the results.", "structure": {"cell": {"a": 8.423}, "sites": [["Ba", "8c", 0.25, 0.25, 0.25], ["In", "4a", 0, 0, 0], ["Hf", "4b", 0.5, 0.5, 0.5], ["O", "24e", 0.2547, 0, 0]], "relaxed_in": "r²SCAN", "starting_structure": "a calculated one from the Alexandria database"}, "values": {"band_gap_eV": 0.0, "gap_of_one_spin_eV": 6.52, "sizes_of_the_largest_moments_within_atomic_spheres_μB": {"O": 0.18}}, "ground_state": {"method": "r²SCAN", "program": "dft", "energy_above_hull_meV_per_atom": 67, "band_gap_eV": 0.0, "band_gap_with_spin_orbit_eV": 0.0, "magnetic_order": "ferromagnetic"}, "notes_on_the_results": {"notes": ["It is a half-metal in HSE06: the majority spin has a gap of 6.52 eV, with the Fermi level about 0.4 eV above the gap's lower edge.", "In r²SCAN it is a half-metal too.", "The remaining notes are on the crystal's structure and ground state.", "The crystal's carriers and moments are those of holes in its anions' p bands. A functional without exact exchange spreads such holes too far, and so can a hybrid on the same symmetric structure. A real crystal would probably trap them, on single anions or in bonds between two, and not be a magnetic metal."]}, "run_times": {"this_property": ["HSE06 single point with band energies (10 atoms, 5×5×5 k-mesh, bands at 7 k-points, spin-polarised): 50 s on 16 vCPUs (AMD EPYC)."]}}